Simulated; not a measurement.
{"defect": "a dangling bond on Si, backed by three Si", "passivant": "H", "place": "0.6 Å into the Si from interface 2, the lower (001) face of Si under HfSiO₄", "stack": "HfSiO₄ on Si(001)", "series": ["one dangling bond's passivants (at H126, a dangling bond on Si, backed by three Si) in a stack of HfSiO₄ on Si(001), by the passivant", "H on the dangling bonds in a stack of HfSiO₄ on Si(001)"], "model": "The clean cell has 234 atoms and is 10.9 × 10.9 Å in the plane. It repeats 17 Å of Si and 16 Å of amorphous HfSiO₄, with no vacuum. The cell is a periodic stack of 17 Å of Si(001), at its own r²SCAN lattice in the plane, and 16 Å of amorphous HfSiO₄, of about 5.5 g/cm³. The channel's two faces have 24 Si–O and 4 Si–H bonds, and 2 Si–Si between their own atoms. The film has just enough oxygen to close every shell. The learned potentials NEP89 and PET-MAD melted the film and cooled it over about 160 ps, with restraints that kept the faces' chosen bonds, the layers and a small dipole, and kept it from crystallising. It was chosen from several such quenches for a clean gap and a weak field in the channel, in r²SCAN. r²SCAN made and undid 24 defects in it, to let it settle, and relaxed its atoms and its period. A real interface has many local structures, and this is only one model.", "method": "Plane-wave PAW DFT in our DFT code, with waves that fade out about a cutoff of 510 eV and end at 561, the one k-point (¼, ¼, ¼) and 0.01 eV of Gaussian smearing. The meta-GGA r²SCAN and the screened hybrid HSE06 each relaxed all the atoms, at a fixed lattice. The learned potential PET-MAD, which knows no charge, relaxed 11 starts of the bare defect and 13 with the passivant, and proposed their forms. Rough neutral single points, and then the relaxed states' orbitals, suggested which charges could be stable with the Fermi level between about -1.6 and 2.6 eV on HSE06's scale below. No charge past ±4 was tried, nor past ±2 in a cell that differs from the clean one only by an O atom or an added H. r²SCAN relaxed the likeliest forms, and any that were built by rule, with the charge +1, 0 or −1 when bare and +2 or 0 with the passivant. In each charge that the passivated one held, it also relaxed any new form among the lowest two that another learned potential found from those forms and 32 or more distortions. HSE06 relaxed the lowest of them, and further starts. Each charge's lowest state was then solved again with a free spin and a search for lower electronic states. A charge counts only if it stays at the defect, and its periodic images are removed by this study's own solution of Komsa and Pasquarello's model for layered dielectrics. The single points are only of the charges that HSE06 holds. So small a cell can't show a shallow level. A layer's band edges are calculated apart, in the same functional on a k-mesh, and lined up by the potential at its inner atoms. They are the bulk material's, and lack a thin layer's confinement, though a monolayer's are those of the lone sheet. A crystal's have r²SCAN's shift from spin–orbit coupling, which nothing else has, and a glass's lie in the tails of its bands. No energy has vibrations or temperature.", "known_errors": "Against 10 measured activation energies of H₂'s reaction with dangling bonds and of the H's loss, with zero-point terms, HSE06 was 0.35 eV off on average (16% of their size). That missed our marks, but beat predicting no change between like cases. The others' mean misses were: HISS 0.36 eV (17%), r²SCAN 0.39 eV (18%). At the Si and Ge of a channel, its barriers counted from H₂ in the gas were on average 0.33 eV too low (21%), and its energies to free an H atom 0.48 eV too high (18%). Some of the measured barriers count from H₂ dissolved in the oxide, which could move that first error by 0.1 eV (6%) either way. Those are all in Si, SiGe, SiC or SiO₂, and no other material's, passivant's or step's energy was checked. r²SCAN's anharmonic X–H stretches were on average 2.6% from 12 measured ones, some of them on free surfaces. That failed our check, as it did no better between like cases than predicting no change. Against 10 measured levels of dangling bonds at Si and SiC under SiO₂, HSE06 was 0.58 eV off on average (28% of the gap). That failed our check, as it did no better between like cases than predicting no change. On Si its +1/0 levels were on average 0.31 eV too low (28%), and its 0/−1 levels 0.13 eV too high (12%). On SiC those of a C adatom over a second-layer C, which may not be the measured centre, were 2.01 eV too high (62%). Against 46 measured levels of main-group defects in bulk crystals, placed in the middle of such stacks' channels, HSE06 gave a value for 43, and was 0.13 eV off on average (7% of the gap). That missed our marks, but beat predicting no change between like cases. Against 24 measured levels of transition metals placed likewise, HSE06 was 0.18 eV off on average (13% of the gap). That passed our check. Against 9 measured levels in insulators, which are less surely assigned, HSE06 gave a value for 7, and was 0.54 eV off on average (8% of the insulator's calculated gap), mostly too low. That missed our marks, but beat predicting no change between like cases. Against 36 measured valence offsets at insulators, HSE06 was 0.73 eV off on average (36% of their size), mostly too low. That missed our marks, but beat predicting no change between like cases. HSE06's isotropic hyperfine couplings were a median of 22% from 9 measured ones. That missed our marks, but beat predicting no change between like cases. A 4×4 k-mesh moved r²SCAN's formation energies of seven defects by up to 0.03 eV (about 1%) in a stack on Si that is 12 Å wide, and a Si vacancy's by 0.18 eV (about 5%) in one of 11 Å. The search for forms had one round unless the method says two, and it can miss a lower one, above all in a glass. After one round, a harder search put some charge over 0.1 eV lower in r²SCAN in 18 of 70 random defects, by 0.55 eV on average (19% of those formation energies) and up to 1.3. After two, a third round did so in 8 of 50 others, by 0.47 eV on average (23% of those formation energies) and up to 1.0. A state with fewer than two unpaired electrons had our DFT code's light search for lower electronic states, and its standard one lowered none of 180 such states. In 139 defects, VASP's r²SCAN levels on the same structures differed by 0.02 eV on average (0.8% of the first layer's HSE06 gap). In 73 cases drawn at random, a wider search from another seed found a passivated form over 0.1 eV lower in r²SCAN for 21, by up to 3.44 eV (74% of its binding energy). In 69 cases, VASP's r²SCAN binding energy on the same structures differed by 0.03 eV on average (0.5%).", "notes": ["The passivated site is the clean stack's own, which was built round this H.", "In each charge the search preferred forms in which the passivant stays as a cap on that atom. One with other bonds can be lower.", "The lone interstitial: In HSE06's charge +1 it brings the new bonds Si44–H235 and Si55–H235. In HSE06's charge −1 it brings the new bond Si44–H235.", "With the passivant: Other charges were tried only in r²SCAN, which gave none that HSE06 took up. This cell can't show a shallow level.", "With the passivant: The defect may have further levels in its own layer's wider gap, since a charge whose orbital lies in the bands of Si can't be kept on it here."], "conventions": "Edges, levels and orbitals count from each functional's own valence edge of Si, where that layer comes nearest to the bare defect, though a lone interstitial inside that layer counts from the edge at its own place. A built-in field makes that edge vary with depth, which moves any energy that changes the charge. A binding energy is what it takes to remove the passivant, and a reaction energy is negative where passivation gives energy off. An energy at an edge or at mid-gap has the Fermi level there in Si, and each defect in its lowest held charge. Atoms keep their numbers in the clean stack, added ones follow those, and z runs across the layers. Each near atom is at its periodic image nearest the defect, so a bond may cross the cell's edge. An IAO charge is an atom's charge in our DFT code's intrinsic atomic orbitals.", "band_edges_eV": {"HSE06": {"Si": {"valence": 0.0, "conduction": 1.13}, "amorphous HfSiO₄": {"valence": -3.33, "conduction": 2.57}}, "HISS": {"Si": {"valence": 0.0, "conduction": 1.41}, "amorphous HfSiO₄": {"valence": -3.78, "conduction": 2.96}}, "TASK": {"Si": {"valence": 0.0, "conduction": 1.0}, "amorphous HfSiO₄": {"valence": -3.08, "conduction": 2.63}}, "r²SCAN": {"Si": {"valence": 0.0, "conduction": 0.76}, "amorphous HfSiO₄": {"valence": -2.79, "conduction": 1.96}}, "G₀W₀ from HSE06, in the bulk crystal, on HSE06's scale, with no like correction to the defect's levels": {"known_error": "G₀W₀'s edges aren't shown to be better than the hybrids'. It has no vertex terms or vibrations, its gap of Si is 1.41 eV, or 26% over the 1.12 measured at room temperature, and a start from r²SCAN made seven crystals' gaps 6 to 15% narrower.", "Si": {"valence": -0.55, "conduction": 0.86}}}, "binding_energy_eV": {"against a free H atom": {"with both in charge 0": {"HSE06": 3.45, "HISS": 3.51, "r²SCAN": 3.47}, "at the valence edge": {"HSE06": 3.36, "HISS": 3.31, "r²SCAN": 3.47}, "at mid-gap": {"HSE06": 3.45, "HISS": 3.51, "r²SCAN": 3.47}, "at the conduction edge": {"HSE06": 3.18, "HISS": 3.31, "r²SCAN": 3.31}}, "against interstitial H, as found at one place 7.9 Å into the Si": {"at the valence edge, where HSE06 gives that the charge +1": {"HSE06": 1.97, "r²SCAN": 2.2}, "at mid-gap, where HSE06 gives that the charge +1": {"HSE06": 2.62, "r²SCAN": 2.58}, "at the conduction edge, where HSE06 gives that the charge −1": {"HSE06": 2.22, "r²SCAN": 2.39}}}, "reaction_energy_at_mid-gap_eV": {"exchanging atoms with H₂ molecules": {"HSE06": -1.19, "HISS": -1.25, "r²SCAN": -1.13}}, "effect on the gap of Si": {"bare, it has a deep level in the gap; with the passivant, it is neutral across the gap": ["HSE06", "HISS", "r²SCAN"]}, "lowest_held_charges_as_the_Fermi_level_rises_through_that_gap": {"bare": {"HSE06": ["+1", "0", "−1"], "HISS": ["+1", "0", "−1"], "TASK": ["0", "−1"], "r²SCAN": ["0", "−1"]}, "passivated": {"HSE06": ["0"], "HISS": ["0"], "r²SCAN": ["0"]}}, "charge_transition_levels_eV": {"bare": {"+1/0": {"HSE06": 0.09, "HISS": 0.2, "TASK": -0.28, "r²SCAN": -0.18}, "0/−1": {"HSE06": 0.85, "HISS": 1.21, "TASK": 0.57, "r²SCAN": 0.6}}, "passivated": "No deep level was found."}, "agreement_of_the_functionals": {"spread_of_the_binding_energy_at_mid-gap": "0.06 eV, or 2% of HSE06's binding energy", "all_give_the_reaction_with_the_elements_one_sign": true, "all_give_one_effect_on_the_gap": true}, "bare_at_mid-gap_in_HSE06": [{"charge": "0", "net_spin_moment_mu_B": 1, "atoms": [{"atom": "Si8", "bonds_angstrom": {"Si15": 2.327, "Si16": 2.334, "Si5": 2.396}, "bond_angles_degrees": [105.0, 111.9, 112.3], "iao_charge": -0.04, "iao_charge_in_the_clean_stack": 0.07}], "largest_move_of_a_host_atom_angstrom": {"within 5 Å": 0.07, "beyond": 0.01}, "hirshfeld_spins": {"Si8": 0.58}, "hyperfine_couplings_MHz": [{"atom": "Si8", "isotope": "Si-29", "isotropic": -302.1, "principal_values": [-438.1, -234.6, -233.5]}, {"atom": "Si22", "isotope": "Si-29", "isotropic": -40.5, "principal_values": [-47.0, -38.2, -36.5]}, {"atom": "Si23", "isotope": "Si-29", "isotropic": -37.9, "principal_values": [-44.1, -35.5, -34.1]}, {"atom": "Si5", "isotope": "Si-29", "isotropic": -9.9, "principal_values": [-17.4, -7.0, -5.4]}], "localised_orbitals": [{"eV": -0.24, "spin": "up", "filling": 1.0, "share_on_the_near_atoms": 0.69, "largest_shares": {"Si8": 0.35, "Si16": 0.06}}, {"eV": 1.22, "spin": "down", "filling": 0.0, "share_on_the_near_atoms": 0.66, "largest_shares": {"Si8": 0.35}}], "included_correction_for_periodic_images_eV": 0.0}], "passivated_in_HSE06": [{"charge": "0", "net_spin_moment_mu_B": 0, "atoms": [{"atom": "Si8", "bonds_angstrom": {"H126": 1.487, "Si15": 2.34, "Si16": 2.346, "Si5": 2.411}, "bond_angles_degrees": [103.2, 108.8, 110.1, 110.3, 111.6, 112.4], "iao_charge": 0.07, "iao_charge_in_the_clean_stack": 0.07}, {"atom": "H126", "bonds_angstrom": {"Si8": 1.487}, "iao_charge": -0.06, "iao_charge_in_the_clean_stack": -0.06}], "distances_across_the_defect_angstrom": {"Si8–H126": 1.49}, "largest_move_of_a_host_atom_angstrom": {"within 5 Å": 0.0, "beyond": 0.0}, "included_correction_for_periodic_images_eV": 0.0, "near_atoms_angstrom": {"Si8": [-0.21, 0.2, 0.68], "H126": [0.21, -0.2, -0.68], "Si15": [-1.19, -1.58, 1.84], "Si16": [1.54, 1.12, 1.94], "Si5": [-2.02, 1.79, 0.5], "O123": [-2.5, 1.76, -1.05], "O188": [-1.45, 0.06, -3.04], "O159": [1.02, -0.81, -3.64], "Si7": [-2.82, -2.68, 0.48], "O234": [1.5, 1.77, -3.16], "Si1": [2.71, 2.78, 0.74], "O125": [-2.38, -3.12, -1.04], "Si140": [-0.56, -0.85, -4.01], "Si22": [0.21, 2.46, 3.33], "Si23": [-2.52, -0.31, 3.32], "Si13": [-1.16, 3.67, 1.81], "Si211": [2.12, 0.39, -3.73], "Si12": [-3.8, 1.07, 1.9], "O137": [3.45, 0.0, -2.81]}}], "hydrogen's_vibrations_in_r²SCAN": {"charge": "0", "stretches_with_only_that_bond's_atoms_moving_per_cm": [{"bond": "Si8–H126", "length_angstrom": 1.489, "with_H": {"harmonic": 2184, "anharmonic_fundamental": 2116}, "with_D": {"harmonic": 1571, "anharmonic_fundamental": 1536}}], "harmonic_modes_of_its_H_with_all_other_atoms_held_per_cm": [572, 618, 2148], "their_zero_point_energy_eV": {"H": 0.207, "D": 0.146}}, "charges_tried_and_not_held_with_the_passivant": {"r²SCAN": {"+2": "a hole lay in the stack's own filled states, wholly or in part"}}, "run_times": ["r²SCAN relaxation in our DFT code, 40 runs (233 to 235 atoms): 93 to 1,264 s each on 16 vCPUs (AMD EPYC, AMD EPYC 9755, Intel Xeon, Intel Xeon 6975P-C, Intel Xeon Platinum 8259CL).", "search of the defect's forms with the learned potential PET-MAD, 4 runs (233 to 235 atoms): 281 to 393 s each on 16 vCPUs (AMD EPYC).", "r²SCAN single point with a search for lower states in our DFT code, 10 runs (233 to 235 atoms): 191 to 1,253 s each on 16 vCPUs (AMD EPYC, AMD EPYC 9755, Intel Xeon, Intel Xeon 6975P-C).", "r²SCAN rough single points on the proposed forms in our DFT code, 6 runs (233 to 235 atoms): 81 to 201 s each on 16 vCPUs (AMD EPYC, AMD EPYC 9755, Intel Xeon).", "HSE06 relaxation in our DFT code, 5 runs (234 to 235 atoms): 364 to 1,246 s each on 16 vCPUs (AMD EPYC, AMD EPYC 9755).", "HSE06 single point with a search for lower states in our DFT code, 4 runs (233 to 234 atoms): 46 to 58 s each on one H200.", "HSE06 relaxation in our DFT code, 3 runs (233 atoms): 17 to 27 s each on one H200.", "HISS single point with a search for lower states in our DFT code, 4 runs (233 to 234 atoms): 854 to 1,445 s each on 32 vCPUs (AMD EPYC, Intel Xeon).", "HISS single point with a search for lower states in our DFT code (234 atoms): 94 s on one H100.", "TASK single point with a search for lower states in our DFT code, 4 runs (233 to 234 atoms): 209 to 420 s each on 16 vCPUs (AMD EPYC, Intel Xeon).", "relaxations with a learned potential, and not DFT, 7 runs (234 to 235 atoms): 5 to 11 s each on one shared H100.", "HSE06 single point with a search for lower states in our DFT code, 4 runs (234 to 235 atoms): 813 to 2,137 s each on 32 vCPUs (AMD EPYC, Intel Xeon).", "r²SCAN displacements of hydrogen in our DFT code (234 atoms): 1,580 s on 16 vCPUs (Intel Xeon)."]}